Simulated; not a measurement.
{"step": "SiI2N(C(CH3)(NCH3))(CH3)* → SiIN(C(CH3)(NCH3))(CH3)* + I*", "face": "NiSi₂(111)", "about": "Part of a network of reactions for the thermal atomic layer deposition of NiSi2 on itself. The slab was cut from the crystal at rev-vdW-DF2's lattice (a = 5.437 Å), and is 10.9 Å thick, with its lowest 50% of atoms held and Si outermost. In rev-vdW-DF2 it had the lowest surface energy of 18 endings of 9 low-index faces that aren't polar, each in its smallest cell, at chemical potentials midway between those of the film's equilibria with its two neighbouring solids. In rev-vdW-DF2's tests of this slab with Cl, CO and an adatom, a finer k-mesh than the energies' moved an energy of adsorption by up to 0.02 eV (2.5%), a wider cell (where the site was the same) by 0.009 eV (1.1%), and more held layers by 0.01 eV (1.2%), where the percentages are of those energies' mean size.", "method": "Plane-wave PAW DFT in our DFT code. rev-vdW-DF2 made the structures and vibrations, from starts that learned potentials proposed, and r²SCAN+rVV10, optB88-vdW and RPBE are single points on those structures. optB88-vdW is close kin to rev-vdW-DF2, so their agreement shows little, and RPBE has no dispersion, so it binds large fragments too weakly. A star marks what is adsorbed. Each fragment is alone in its cell on a clean face, where a film that grows is crowded and rough. Energies are electronic, with no zero-point energy unless they say so. The slab is Ni36Si72, with its lowest 54 atoms held, in a cell of 1.15 nm² by 30 Å, with a dipole correction. Its k-mesh is 2×2 shifted for structures and 3×3 shifted for energies, which are extrapolated from a Gaussian smearing of 0.2 eV. Each energy had a search for lower electronic states. rev-vdW-DF2's also tested for a magnet, and the other methods have spin only where it found one. Wavenumbers are with the slab held still, so by the reduced mass the stretch of a bond to one of its atoms is too low, by up to about half where that atom is much the lighter. Reactants and products are each at their lowest found, and apart, from runs that aren't among those timed here. Atoms count as bonded within 1.22 times the sum of their covalent radii plus 0.1 Å, and hollows of different stacking aren't told apart.", "search": "The learned potential PET-MAD began 18 scans and 40 guesses with the bonds half made, and refined the lowest, which it also tried at 24 other places. Another learned potential climbed from 32 copies of the lowest tops. DFT tried 2 of the lowest paths, and a lower one may exist. Moves between sites and conformers are taken to be faster than the step. One calculator jumped between all these structures, which is the likely cause of any warning on its trajectory's energy.", "known_errors": ["Against 15 barriers of small molecules on Ru, Rh, Ir and NiAl, derived from measurements (three are those of functionals that match molecular beams, one of them RPBE), the mean absolute error was 0.41 eV (46% of the mean size) in rev-vdW-DF2, 0.50 (55%) in r²SCAN+rVV10, 0.35 (39%) in optB88-vdW and 0.16 (18%) in RPBE. On average rev-vdW-DF2 put the 7 from the gas 0.56 eV (77%) too low, the 5 splittings on the surface 0.29 eV (31%) too low and the 3 recombinations 0.28 eV (22%) too high. In rev-vdW-DF2, 29 differences between them of over 0.2 eV (0.87 on average) were 58% off, and 86% had the right sign. So rev-vdW-DF2 missed our pass mark (0.2 eV and 25%, with differences under 50% off and 85% right in sign). RPBE met it. Trends between faces are barely tested. No measured case had a halogen, a precursor or a large ligand, or was on Mo or a silicide.", "A random 162 steps were searched again on PET-MAD alone, about three times as hard and from another seed. In rev-vdW-DF2 its top was over 0.1 eV lower (about 14% of a typical barrier) in 24, and that much higher in 11. Only 10 of the lower ones were converged saddles that lead to the products, and those were at most 0.5 eV lower.", "As a test of the program alone, VASP made r²SCAN+rVV10 single points on the same structures for 1099 steps of smaller fragments without spin. Its barriers differed from our DFT code's by a mean 0.004 eV (0.6% of their mean size), and by at most 0.03."], "outcome": "In DFT a rough band between a minimum of the reactants and one of the products showed no saddle above both, so the top is the highest minimum on it.", "top_above_the_reactants_eV": {"rev-vdW-DF2": 0.0, "r²SCAN+rVV10": 0.0, "optB88-vdW": 0.0, "RPBE": 0.0, "range": "0.00 eV, of values near zero (0.00 eV without RPBE)"}, "reaction_energy_eV": {"rev-vdW-DF2": -0.39, "r²SCAN+rVV10": -0.54, "optB88-vdW": -0.4, "RPBE": -0.69, "range": "0.30 eV, 59% of their mean size (0.15 eV without RPBE)", "signs": "agree"}, "rates": {"about": "By transition-state theory, at kT/h over the highest in free energy of the top and the two sides, with no tunnelling, diffusion or count of equivalent paths. Where two fragments meet, a constant is per site, and is to be multiplied by both coverages. The adsorbate's atoms vibrate harmonically on a rigid slab, with imaginary modes and those under 50 cm⁻¹ raised to that, which understates the entropy of what is loosely bound.", "°C": [200, 300, 400], "forward": {"rev-vdW-DF2_zero_point_change_to_the_top_eV": 0.0, "rev-vdW-DF2_prefactor_over_the_top_at_300_°C_per_s": "1.2e+13", "log10_rate_constant_per_s": {"rev-vdW-DF2": [13.0, 13.1, 13.1], "r²SCAN+rVV10": [13.0, 13.1, 13.1], "optB88-vdW": [12.9, 13.0, 13.1], "RPBE": [13.0, 13.1, 13.1], "range": [0.1, 0.1, 0.0], "range_without_RPBE": [0.1, 0.1, 0.0]}}, "backward": {"rev-vdW-DF2_zero_point_change_to_the_top_eV": 0.0, "rev-vdW-DF2_prefactor_over_the_top_at_300_°C_per_s": "8.3e+12", "log10_rate_constant_per_s": {"rev-vdW-DF2": [8.7, 9.5, 10.1], "r²SCAN+rVV10": [7.1, 8.2, 9.0], "optB88-vdW": [8.6, 9.4, 10.0], "RPBE": [5.5, 6.9, 7.9], "range": [3.2, 2.6, 2.2], "range_without_RPBE": [1.6, 1.3, 1.1]}}}, "in_rev-vdW-DF2": {"apart": {"SiI2N(C(CH3)(NCH3))(CH3)*": "N to 1 Si; Si to 1 Ni and 1 Si", "SiIN(C(CH3)(NCH3))(CH3)*": "N to 1 Si; Si to 1 Ni and 1 Si", "I*": "I to 1 Si"}, "along_the_path": {"before": {"eV_against_the_top_on_the_structures_mesh": 0.0, "parting_Si16–I18_Å": 2.78, "bonded": "N to 1 Si; Si to 1 Ni and 1 Si"}, "top": {"eV_against_the_top_on_the_structures_mesh": 0.0, "parting_Si16–I18_Å": 2.78, "bonded": "N to 1 Si; Si to 1 Ni and 1 Si"}, "after": {"eV_against_the_top_on_the_structures_mesh": -0.15, "parting_Si16–I18_Å": 3.9, "bonded": "N to 1 Si; Si to 1 Ni and 1 Si; I to 1 Si"}}, "at_the_top": {"bonds_to_the_slab_Å": {"N5–Si(s)": [1.87], "Si16–Ni(s)": [2.28], "Si16–Si(s)": [2.46]}, "own_bonds_Å": {"C1–N5": 1.47, "N5–C6": 1.34, "C6–C7": 1.5, "C6–N11": 1.34, "N11–C12": 1.47, "N11–Si16": 1.84, "Si16–I17": 2.57, "Si16–I18": 2.78}, "bader_charge_e": -0.41, "bader_charges_e": {"C1": 0.3, "N5": -1.4, "C6": 1.03, "C7": 0.01, "N11": -1.41, "C12": 0.31, "Si16": 1.25, "I17": -0.41, "I18": -0.42}, "work_function_eV": {"clean": 4.74, "with_it": 4.06}, "d_band_centre_of_the_bonded_atoms_when_clean_eV": -2.67, "largest_move_of_a_slab_atom_Å": 0.19, "wavenumbers_cm-1": "28 30 36 63 67 77 89 105 120 131 143 157 192 209 215 257 269 329 333 383 416 444 526 547 655 838 962 997 1026 1085 1090 1113 1133 1157 1347 1368 1379 1408 1409 1428 1434 1438 1449 1459 1504 2908 2934 2949 2995 2998 3024 3035 3054 3061", "structure_Å": "C1 0.00 0.00 2.50; H2 -1.05 -0.01 2.19; H3 0.02 -0.02 3.60; H4 0.47 0.92 2.13; N5 0.64 -1.20 1.95; C6 1.60 -1.78 2.69; C7 2.39 -0.96 3.67; H8 2.33 0.11 3.42; H9 3.44 -1.26 3.66; H10 2.01 -1.11 4.69; N11 1.86 -3.08 2.54; C12 3.03 -3.67 3.22; H13 2.96 -3.55 4.31; H14 3.96 -3.20 2.85; H15 3.08 -4.73 2.98; Si16 0.69 -4.18 1.66; I17 0.64 -6.38 2.99; I18 -1.65 -3.38 2.93; Si(s) 0.34 -1.57 0.14; Ni(s) 0.29 -3.80 -0.55; Si(s) 2.34 -5.02 0.05"}}, "notes": ["Another path has a saddle in rev-vdW-DF2, at +0.10 eV from this top."], "run_times": ["a search for a fragment's poses with the learned potential PET-MAD (126 atoms): 906 s on 16 vCPUs (AMD EPYC).", "a search for a step's saddles with the learned potential PET-MAD (126 atoms): 1,770 s on 16 vCPUs (AMD EPYC).", "rev-vdW-DF2 search for a saddle and its ends in our DFT code, with the learned potential PET-MAD choosing the steps (126 atoms): 1,378 s on 16 vCPUs (AMD EPYC).", "rev-vdW-DF2 relaxation of a slab in our DFT code (108 atoms): 33 s on 16 vCPUs (AMD EPYC).", "rev-vdW-DF2 single point on a slab in our DFT code, with a search for lower electronic states, 3 runs (108 to 126 atoms): 26 to 603 s each on 16 vCPUs (AMD EPYC, Intel Xeon).", "r²SCAN+rVV10 single point on a slab in our DFT code, with a search for lower electronic states, 2 runs (108 to 126 atoms): 154 to 494 s each on 16 vCPUs (AMD EPYC, Intel Xeon).", "optB88-vdW single point on a slab in our DFT code, with a search for lower electronic states, 2 runs (108 to 126 atoms): 47 to 118 s each on 16 vCPUs (AMD EPYC, Intel Xeon).", "RPBE single point on a slab in our DFT code, with a search for lower electronic states, 2 runs (108 to 126 atoms): 34 to 112 s each on 16 vCPUs (AMD EPYC, Intel Xeon).", "searches for saddles and their ends with a learned potential, and not DFT (126 atoms): 23 s on one shared H100.", "rev-vdW-DF2 force constants of an adsorbate by finite differences in our DFT code, 3 runs (126 atoms): 1,081 to 1,907 s each on 16 vCPUs (AMD EPYC, Intel Xeon)."]}